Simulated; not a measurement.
{"formula": "Rb3Y3TiSe8", "space_group": "R-3m", "property": "Bader charges", "method": {"name": "r²SCAN+rVV10, with Bader's analysis of the density", "program": "our DFT code", "known_error": "In our tests on over 100 crystals, our DFT code's and VASP's mean charges of an element differed by 0.01 e in the median, and by about 0.3 e at most, in perchlorates, where our DFT code's match a calculation with all the electrons."}, "notes": ["Sites are numbered by element in the order of the structure's list, and are given only where an element's atoms differ by 0.05 e or more.", "A Bader charge is not an oxidation state: in a salt it's usually smaller, and in an alloy it also counts how the atoms share the space.", "Our own script averages the atoms' charges, and gives any maximum of the density on a bond between two like atoms of a non-metal or metalloid to those atoms.", "The remaining notes are on the crystal's structure and ground state.", "The gap in r²SCAN+rVV10 is typically 20 to 30% too narrow, by our tests."], "structure": {"cell": {"a": 8.122, "c": 24.168}, "sites": [["Rb", "9d", 0.5, 0, 0.5], ["Y", "9e", 0.5, 0, 0], ["Ti", "3a", 0, 0, 0], ["Se", "6c", 0, 0, 0.2671], ["Se", "18h", 0.1539, 0.8461, 0.0619]], "relaxed_in": "r²SCAN+rVV10", "starting_structure": "a calculated one from the Alexandria database"}, "values": {"mean_charges_e": {"Rb": 0.8, "Y": 1.96, "Ti": 1.8, "Se": -1.26}, "charges_of_unlike_sites_e": {"Se1": -1.36, "Se2": -1.23}, "mean_basin_volumes_Å3": {"Rb": 28.3, "Y": 15.2, "Ti": 10.2, "Se": 37.5}}, "ground_state": {"method": "r²SCAN+rVV10", "program": "our DFT code", "energy_above_hull_meV_per_atom": 45, "magnetic_order": "none"}, "notes_on_the_results": {"notes": ["The basins leave out 4% of the cell, where the density is under 0.001 electrons per bohr³."]}, "run_times": {"this_property": ["Our DFT code, r²SCAN+rVV10 single point with Bader charges (15 atoms, 108 k-points): 41 s on 4 vCPUs (Intel Xeon)."]}}